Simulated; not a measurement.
{"formula": "CaTi2O5", "space_group": "Pbam", "property": "point defect", "of": {"defect": "Cl on O's site", "site": ["O", "4f", 0, 0.5, 0.2871]}, "method": {"name": "HSE06 supercell at one k-point, with the atoms held where r²SCAN left them after a search in PBEsol, and corrected for its size", "program": "VASP 6.6.1, with our DFT code for the band gap and the permittivities, and pydefect 0.10.1 for the correction"}, "notes": ["Only the nearest neighbours are listed, so longer bonds may be left out.", "In such a compound of Ti, HSE06's gap may be too wide as well as too narrow, and the levels' depths err with it.", "The remaining notes are on the crystal's structure and ground state.", "In a wide-gap oxide of Ti, V, Nb, Ta, Mo or W, the gap in r²SCAN is typically 0 to 15% below the measured edge of absorption, by our tests."], "caution": "Some of these results are doubtful; see the notes after them.", "structure": {"cell": {"a": 7.559, "b": 8.531, "c": 5.854}, "sites": [["Ca", "4g", 0.1362, 0.3353, 0], ["Ti", "4e", 0, 0, 0.2407], ["Ti", "4h", 0.1152, 0.6424, 0.5], ["O", "4f", 0, 0.5, 0.2871], ["O", "4g", 0.1566, 0.0564, 0], ["O", "4h", 0.1585, 0.0742, 0.5], ["O", "8i", 0.1046, 0.7946, 0.2606]], "relaxed_in": "r²SCAN", "starting_structure": "a guess, made by putting other elements into another crystal's structure, and relaxing or resizing it with learned potentials"}, "values": {"host_band_gap_eV": 4.29, "stable_charges": null, "transition_levels": [{"charges": "+1/0", "above_valence_band_eV": null, "below_conduction_band_eV": null}]}, "ground_state": {"method": "r²SCAN", "program": "our DFT code", "energy_above_hull_meV_per_atom": 0, "magnetic_order": "none"}, "notes_on_the_results": {"notes": ["Charges from +1 to −1 were calculated, in a supercell of 64 atoms whose images lie 9.6 Å apart. There, at one mean-value k-point, away from Γ, VASP relaxed eleven defect structures with PBEsol, and then, with r²SCAN, the best at each charge that the defect held. A relaxation stops, often at its first step in the second functional, once it is predicted to gain under 4 meV more in the first or 8 meV in the second, and that gain is counted. One that runs out of steps may have up to 50 meV left. The size correction (after Kumagai and Oba) uses a static permittivity of 15 to 44 by axis. Of three sites it is on the one that is lowest at a charge of +1, by 0.42 and 0.90 eV in PBEsol. Its other charges were started only there, and on another site its levels may differ. Of the four sites that O has, only three were calculated.", "VASP then ran HSE06 on two of the defect's structures and on the perfect cell, with the atoms held. Those are the states that were stable in r²SCAN or might become so, and the hybrid hasn't tested any other charge. The valence-band top is the perfect cell's highest level, moved by r²SCAN's step from its k-point to the true top, and the gap of 4.3 eV is HSE06's by our DFT code.", "The study in r²SCAN has these doubts. An electron traps itself beside it by 0.52 eV, and in the perfect crystal by 0.43 eV, so the defect hardly binds it, and the energy and levels at a charge of 0 aren't counted. The hybrid ran only on its structures, so a level beside a charge of 0 isn't settled here either.", "A carrier is widely spread in the hybrid. In so small a cell its exchange with itself and the size correction then make its level too deep, so that isn't settled.", "As the Fermi level rises through the gap, the defect's charge seems to go from +1 to 0. (+1/0) isn't settled, and came out 3.85 eV above the valence-band top and 0.44 eV below the conduction-band bottom. No negative state was found to be stable in the gap (but no starting structure put a second electron into the first one's distortion).", "Counting from the valence-band top, the study from r²SCAN's energies, in the same gap, has (+1/0) at 3.78 eV. That study's energy at a charge of 0 isn't plain r²SCAN's, whose self-interaction tends to spread a carrier. The trapped electron's energy is taken from its orbital, as calculated in the same structure without that carrier. Not all of that study's levels are settled.", "At a charge of +1, it has 2 Ti at 2.40 Å, 2 Ca at 2.58 Å and 3 O at 2.71 to 2.80 Å, where O had 2 Ti at 1.95 Å, 2 Ca at 2.42 Å and 3 O at 2.49 to 2.64 Å, and lies 0.3 Å off the site. At a charge of 0, with one unpaired electron and 70% of the atoms' spin on two Ti, it has 2 Ti at 2.41 Å, 2 Ca at 2.58 Å and 3 O at 2.72 to 2.80 Å, where O had 2 Ti at 1.95 Å, 2 Ca at 2.42 Å and 3 O at 2.49 to 2.64 Å, and lies 0.3 Å off the site.", "At a charge of 0 a carrier has a wide orbital, which in so small a cell gains up to 0.17 eV too much by exchange with itself, so it may be bound that much less. With self-interaction taken out, the study in r²SCAN traps an electron 0.52 eV from the conduction-band bottom, at a charge of 0. Methods can differ by half an eV or more on such a carrier, even on one structure.", "At a charge of −1 the extra electrons spread widely from each of the search's usual starting structures that settled in PBEsol, whose conduction band lies too low. So three distorted starting structures were relaxed again at a k-point where that band lies 0.25 eV higher. None gave a settled structure with those electrons localised in the gap. A DX centre isn't ruled out."], "on_the_method": {"known_error": "Twenty donors' levels were 0.13 eV from measured ones on average, but the eight deeper than 0.1 eV were 0.3 off and the worst 1.2."}}, "run_times": {"this_property": ["Our DFT code, r²SCAN single point (32 atoms, 24 k-points): 18 s on 4 vCPUs (AMD EPYC).", "Our DFT code, HSE06 single point with band energies (32 atoms, 16 k-points, bands at 4 k-points): 3.1 min on 16 vCPUs (AMD EPYC).", "Our DFT code, r²SCAN single point with band energies (32 atoms, 54 k-points, bands at 4 k-points): 24 s on 4 vCPUs (AMD EPYC).", "Our DFT code, r²SCAN DFPT Γ-point phonons, permittivity and Born charges with their ground state (32 atoms, 24 k-points, further k-points of its own for the field's response): 92 s on 16 vCPUs (AMD EPYC).", "pydefect, finite-size charge corrections, 14 runs: 2 to 3 s each on 4 vCPUs, summing to 31 s.", "Its runs, timed or not, include those on the perfect crystal, and the semilocal search for the defect's structures."]}}